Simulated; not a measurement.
{"formula": "C10H12Br4Cl2CuN2O", "space_group": "P-1", "property": "electric field gradients and quadrupole couplings", "method": {"name": "r²SCAN+rVV10", "program": "dft", "known_error": "In our tests on 74 crystals, none a known magnet or with a U, 83 quadrupole couplings lay typically 10% from the measured ones, but small ones can be far off, and in four salts with nearly degenerate d orbitals Fe's Mössbauer splittings were mostly 1.6 to 3 times too large."}, "notes": ["The gradients are for atoms at rest. Vzz is the tensor's principal value of largest size. A coupling is the size of eQVzz/h, for the isotope's tabulated quadrupole moment Q (Stone, IAEA, INDC(NDS)-0833, 2021). A site's number counts its element's sites in the structure's order.", "The gradients are those of the magnetic state, whose order, uneven filling of the orbitals or slight distortion can give a site a gradient or an asymmetry that the structure's symmetry forbids. Where it makes a site's atoms differ, the largest is given. An NQR line leaves out the hyperfine field of that order, which would split it.", "Our tests had no ²H, and no ¹⁴N in a molecule. Where water or a CH₃, NH₃ or NH₄ group turns, a measured coupling is an average, and can be far smaller.", "The remaining notes are on the crystal's structure and ground state.", "r²SCAN binds monovalent Cu in halides too weakly against divalent Cu and the metal, by 0.3 to 0.5 eV for each Cu atom in our tests against measurement. So it makes the real CuCl, CuBr and CuI unstable, and halides with less Cu too stable.", "Without a U, the gap in r²SCAN+rVV10 of a compound with moments on an open d shell can be several times too narrow.", "r²SCAN+rVV10 can choose the wrong magnetic order, or give one to a crystal that really has none."], "caution": "Some of these results are doubtful; see the notes after them.", "structure": {"cell": {"a": 6.705, "b": 9.431, "c": 13.861, "alpha": 100.55, "beta": 89.81, "gamma": 93.37}, "sites": [["N", "2i", 0.0476, 0.112, 0.3806], ["N", "2i", 0.1922, 0.7326, 0.0564], ["H", "2i", 0.0341, 0.9846, 0.6414], ["H", "2i", 0.0088, 0.462, 0.3813], ["H", "2i", 0.1781, 0.7793, 0.6686], ["H", "2i", 0.1433, 0.5654, 0.2252], ["H", "2i", 0.1783, 0.6398, 0.0887], ["H", "2i", 0.2057, 0.8575, 0.1956], ["H", "2i", 0.1831, 0.6106, 0.9167], ["H", "2i", 0.2419, 0.8316, 0.8392], ["H", "2i", 0.2775, 0.074, 0.9477], ["H", "2i", 0.2772, 0.0059, 0.4305], ["H", "2i", 0.316, 0.49, 0.168], ["H", "2i", 0.3434, 0.4699, 0.4614], ["Cu", "2i", 0.2751, 0.2987, 0.7495], ["C", "2i", 0.0319, 0.7668, 0.6346], ["C", "2i", 0.0731, 0.3641, 0.3937], ["C", "2i", 0.2123, 0.8598, 0.1179], ["C", "2i", 0.1998, 0.7192, 0.9588], ["C", "2i", 0.2269, 0.1099, 0.4223], ["C", "2i", 0.2415, 0.9846, 0.0795], ["C", "2i", 0.2314, 0.8415, 0.918], ["C", "2i", 0.2526, 0.9762, 0.9783], ["C", "2i", 0.2593, 0.3681, 0.4378], ["C", "2i", 0.3358, 0.2394, 0.452], ["O", "2i", 0.1791, 0.515, 0.1603], ["Br", "2i", 0.0254, 0.7466, 0.3543], ["Br", "2i", 0.3202, 0.3472, 0.9212], ["Br", "2i", 0.3742, 0.0562, 0.7197], ["Br", "2i", 0.3831, 0.5311, 0.7175], ["Cl", "2i", 0.2663, 0.1494, 0.157], ["Cl", "2i", 0.4378, 0.7603, 0.4911]], "relaxed_in": "r²SCAN+rVV10", "starting_structure": "a measured one from the Crystallography Open Database"}, "values": {"sites": {"N1": {"Vzz_1e21_V_per_m2": 1.85, "asymmetry": 0.44, "isotope": "14N", "quadrupole_coupling_size_MHz": 0.915, "highest_NQR_line_MHz": 0.787}, "N2": {"Vzz_1e21_V_per_m2": 2.14, "asymmetry": 0.82, "isotope": "14N", "quadrupole_coupling_size_MHz": 1.06, "highest_NQR_line_MHz": 1.01}, "H1": {"Vzz_1e21_V_per_m2": 2.86, "asymmetry": 0.11, "isotope": "2H", "quadrupole_coupling_size_MHz": 0.198, "highest_NQR_line_MHz": 0.154}, "H2": {"Vzz_1e21_V_per_m2": 2.74, "asymmetry": 0.04, "isotope": "2H", "quadrupole_coupling_size_MHz": 0.189, "highest_NQR_line_MHz": 0.144}, "H3": {"Vzz_1e21_V_per_m2": 2.79, "asymmetry": 0.05, "isotope": "2H", "quadrupole_coupling_size_MHz": 0.193, "highest_NQR_line_MHz": 0.147}, "H4": {"Vzz_1e21_V_per_m2": 3.9, "asymmetry": 0.11, "isotope": "2H", "quadrupole_coupling_size_MHz": 0.269, "highest_NQR_line_MHz": 0.21}, "H5": {"Vzz_1e21_V_per_m2": 2.03, "asymmetry": 0.19, "isotope": "2H", "quadrupole_coupling_size_MHz": 0.14, "highest_NQR_line_MHz": 0.112}, "H6": {"Vzz_1e21_V_per_m2": 2.73, "asymmetry": 0.1, "isotope": "2H", "quadrupole_coupling_size_MHz": 0.189, "highest_NQR_line_MHz": 0.146}, "H7": {"Vzz_1e21_V_per_m2": 2.72, "asymmetry": 0.09, "isotope": "2H", "quadrupole_coupling_size_MHz": 0.188, "highest_NQR_line_MHz": 0.145}, "H8": {"Vzz_1e21_V_per_m2": 2.89, "asymmetry": 0.04, "isotope": "2H", "quadrupole_coupling_size_MHz": 0.2, "highest_NQR_line_MHz": 0.152}, "H9": {"Vzz_1e21_V_per_m2": 2.61, "asymmetry": 0.03, "isotope": "2H", "quadrupole_coupling_size_MHz": 0.181, "highest_NQR_line_MHz": 0.137}, "H10": {"Vzz_1e21_V_per_m2": 2.76, "asymmetry": 0.08, "isotope": "2H", "quadrupole_coupling_size_MHz": 0.191, "highest_NQR_line_MHz": 0.147}, "H11": {"Vzz_1e21_V_per_m2": 4.0, "asymmetry": 0.1, "isotope": "2H", "quadrupole_coupling_size_MHz": 0.276, "highest_NQR_line_MHz": 0.214}, "H12": {"Vzz_1e21_V_per_m2": 2.83, "asymmetry": 0.06, "isotope": "2H", "quadrupole_coupling_size_MHz": 0.195, "highest_NQR_line_MHz": 0.149}, "Cu": {"Vzz_1e21_V_per_m2": -12.7, "asymmetry": 0.12, "Vzz_axis": "at 72° to its shortest bond (to Br)", "isotope": "63Cu", "quadrupole_coupling_size_MHz": 67.6, "highest_NQR_line_MHz": 33.9}, "C1": {"Vzz_1e21_V_per_m2": -3.55, "asymmetry": 0.69}, "C2": {"Vzz_1e21_V_per_m2": 3.3, "asymmetry": 0.27}, "C3": {"Vzz_1e21_V_per_m2": -2.89, "asymmetry": 0.76}, "C4": {"Vzz_1e21_V_per_m2": -3.66, "asymmetry": 0.79}, "C5": {"Vzz_1e21_V_per_m2": -3.08, "asymmetry": 0.68}, "C6": {"Vzz_1e21_V_per_m2": -3.16, "asymmetry": 0.5}, "C7": {"Vzz_1e21_V_per_m2": 3.21, "asymmetry": 0.15}, "C8": {"Vzz_1e21_V_per_m2": 4.0, "asymmetry": 0.28}, "C9": {"Vzz_1e21_V_per_m2": 4.1, "asymmetry": 0.22}, "C10": {"Vzz_1e21_V_per_m2": -3.05, "asymmetry": 0.41}, "O": {"Vzz_1e21_V_per_m2": -14.2, "asymmetry": 0.82, "isotope": "17O", "quadrupole_coupling_size_MHz": 8.79, "highest_NQR_line_MHz": 2.4}, "Br1": {"Vzz_1e21_V_per_m2": 18.4, "asymmetry": 0.31, "isotope": "79Br", "quadrupole_coupling_size_MHz": 137, "highest_NQR_line_MHz": 69.6}, "Br2": {"Vzz_1e21_V_per_m2": 32.3, "asymmetry": 0.17, "isotope": "79Br", "quadrupole_coupling_size_MHz": 241, "highest_NQR_line_MHz": 121}, "Br3": {"Vzz_1e21_V_per_m2": 25.1, "asymmetry": 0.28, "isotope": "79Br", "quadrupole_coupling_size_MHz": 188, "highest_NQR_line_MHz": 95.1}, "Br4": {"Vzz_1e21_V_per_m2": 25.8, "asymmetry": 0.13, "isotope": "79Br", "quadrupole_coupling_size_MHz": 193, "highest_NQR_line_MHz": 96.6}, "Cl1": {"Vzz_1e21_V_per_m2": 36.9, "asymmetry": 0.14, "isotope": "35Cl", "quadrupole_coupling_size_MHz": 73.0, "highest_NQR_line_MHz": 36.6}, "Cl2": {"Vzz_1e21_V_per_m2": 36.9, "asymmetry": 0.11, "isotope": "35Cl", "quadrupole_coupling_size_MHz": 72.8, "highest_NQR_line_MHz": 36.5}}}, "ground_state": {"method": "r²SCAN+rVV10", "program": "dft", "energy_above_hull_meV_per_atom": 200, "magnetic_order": "ferromagnetic", "kind_of_order_is_decided_in_this_method": false}, "notes_on_the_results": {"notes": ["By Löwdin's projections, Cu's d orbitals hold 9.49 electrons, and dxy + dx²−y² − (dxz + dyz)/2 − dz² is −0.46, with z along the axis of Vzz. These counts move charge from anions to cations, so they compare only between sites with like neighbours, and to about 0.03 electron. A positive imbalance makes Vzz more positive, but uneven p orbitals, which aren't counted, often outweigh it.", "Where the asymmetry is near 1, Vzz's sign and axis say little.", "The remaining notes are on the crystal's structure and ground state.", "Its volume ends 6% smaller than in the measured structure from which it began. The calculation leaves out thermal and zero-point expansion.", "The magnetic order is undecided, since the lowest states are too close to rank with confidence."]}, "run_times": {"this_property": ["r²SCAN+rVV10 single point with electric field gradients (64 atoms, 48 k-points, spin-polarised): 3.1 min on 16 vCPUs (Intel Xeon).", "r²SCAN+rVV10 single point (64 atoms, 48 k-points, spin-polarised): 98 s on 16 vCPUs (AMD EPYC).", "Together these used 76 vCPU-minutes."]}}